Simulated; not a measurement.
{"formula": "Li4CaAs2", "space_group": "R-3m", "property": "band gap under pressure", "method": {"name": "r²SCAN, from cells of slightly less and more volume with the shape and atoms relaxed, at 0 K", "program": "dft", "known_error": "In our tests of r²SCAN on nine mostly stiff crystals without moments, the gap's dE/d ln V was on average 1.0 eV from the measured one and its dE/dP 7 meV per GPa, though a soft crystal's error per GPa can be many times that."}, "notes": ["The remaining notes are on the crystal's structure and ground state.", "The gap in r²SCAN is typically 20 to 30% too narrow, by our tests."], "caution": "Some of these results are doubtful; see the notes after them.", "values": {"gap_slope_with_pressure_meV_per_GPa": -16.8, "gap_slope_with_log_volume_eV": 0.7, "least_direct_gap_slope_with_log_volume_eV": -2.55, "hydrostatic_bulk_modulus_GPa": 41.7}, "structure": {"cell": {"a": 4.34, "c": 23.078}, "sites": [["Li", "6c", 0, 0, 0.1367], ["Li", "6c", 0, 0, 0.4229], ["Ca", "3a", 0, 0, 0], ["As", "6c", 0, 0, 0.2506]], "relaxed_in": "r²SCAN", "starting_structure": "a calculated one, made by putting other elements into a structure from the Materials Project or the Crystallography Open Database and relaxing it with the learned potential PET-OMat"}, "ground_state": {"method": "r²SCAN", "program": "dft", "energy_above_hull_meV_per_atom": 6, "band_gap_eV": 1.37, "magnetic_order": "none"}, "notes_on_the_results": {"notes": ["With 2% less and more volume (steps of 0.02 in ln V), and the shape and atoms relaxed, the pressure changes by +0.87 and −0.80 GPa, which is a bulk modulus of 41.7 GPa. Each 1% of volume changes a by 0.30% and c by 0.40%.", "The r²SCAN gap changes by −15 meV when squeezed and by +13 meV when stretched, so dE/d ln V is 0.70 eV and dE/dP is −16.8 meV per GPa.", "The least direct gap changes by +47 meV when squeezed and by −55 meV when stretched, so its dE/d ln V is −2.55 eV and its dE/dP is 61.3 meV per GPa.", "A slope of under 1 eV in the volume is within the method's error, so even its sign is unsure."]}, "run_times": {"this_property": ["r²SCAN relaxation in a fixed cell, 5 runs (7 atoms, 338 k-points): from 4 s (1 step) to 8 s (3 steps) on 4 vCPUs (AMD EPYC), summing to 33 s.", "r²SCAN single point with band energies, 3 runs (7 atoms, 81 k-points, bands at 40 k-points): 3 to 4 s each on 4 vCPUs (AMD EPYC), summing to 10 s.", "Together these used 2.9 vCPU-minutes."]}}